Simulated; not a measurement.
{"formula": "LiTa3O8", "space_group": "C2/c", "property": "point defect", "of": {"defect": "interstitial H"}, "method": {"name": "r²SCAN supercell at one k-point, searched from several starting structures in PBEsol, corrected for its size, and set against HSE06's band edges, with the energies of the states that are stable or nearly so from a larger supercell of 192 atoms", "program": "VASP 6.6.1, with our DFT code for the band edges and the permittivity, and pydefect 0.10.1 for the correction", "known_error": "Hydrogen's levels were 0.07 eV from measured ones on average in eight semiconductors, though in wide gaps it came out deep where a shallow state is also seen; formation energies were 0.5 eV off for Schottky and Frenkel pairs, nearly all in halides, and a like calculation of neutral oxygen vacancies was 0.8 eV off; those tests had no larger supercell."}, "notes": ["Charges from +1 to −1 were calculated, in a supercell of 96 atoms whose images lie 10.1 Å apart. There, at one mean-value k-point, away from Γ, VASP relaxed 24 defect structures with PBEsol, and then, with r²SCAN, the best at each charge that the defect held. A relaxation stops, often at its first step in the second functional, once it is predicted to gain under 4 meV more in the first or 8 meV in the second, and that gain is counted. One that runs out of steps may have up to 50 meV left. The size correction (after Kumagai and Oba) uses a static permittivity of 24 to 30 by axis.", "Only its likeliest places were calculated, so a lower one may have been missed. Only the nearest neighbours are listed, so longer bonds may be left out. In such a compound of Ta, HSE06's gap may be too wide as well as too narrow, and the levels' depths err with it. The edges' error also passes into the formation energies of charged states, and of those with a shallow or localised carrier.", "The remaining notes are on the crystal's structure and ground state.", "In a wide-gap oxide of Ti, V, Nb, Ta, Mo or W, the gap in r²SCAN is typically 0 to 15% below the measured edge of absorption, by our tests."], "caution": "Some of these results are doubtful; see the notes after them.", "structure": {"cell": {"a": 9.429, "b": 11.565, "c": 5.045, "beta": 90.95}, "sites": [["Li", "4e", 0, 0.1571, 0.25], ["Ta", "4e", 0, 0.6692, 0.25], ["Ta", "8f", 0.2406, 0.0868, 0.7463], ["O", "8f", 0.1167, 0.197, 0.6048], ["O", "8f", 0.1166, 0.3219, 0.0754], ["O", "8f", 0.1325, 0.4365, 0.5817], ["O", "8f", 0.1461, 0.0491, 0.0639]], "relaxed_in": "r²SCAN", "starting_structure": "a calculated one from the Materials Project"}, "values": {"host_band_gap_eV": 4.94, "stable_charges": [1, -1], "further_charges_may_be_stable": true, "transition_levels": [{"charges": "+1/-1", "above_valence_band_eV": 4.6, "below_conduction_band_eV": 0.34}], "formation_energy_with_fermi_level_at_valence_band_top_eV": {"+1": -2.77, "-1": 6.43}, "formation_energy_with_fermi_level_in_mid_gap_eV": -0.29, "growth_for_these_energies": {"favours_the_defect": "most", "chemical_potentials_from_elements_at_0_K_eV": {"H": -0.71}, "in_equilibrium_with": ["H₂ gas at 1000 K and 1 bar"]}}, "ground_state": {"method": "r²SCAN", "program": "our DFT code", "energy_above_hull_meV_per_atom": 0, "magnetic_order": "none"}, "notes_on_the_results": {"notes": ["Aligned by the mean electrostatic potential, HSE06's valence-band top lies 0.70 eV below r²SCAN's, and its conduction-band bottom 0.33 eV above r²SCAN's, whose gap is 3.91 eV with the supercell's settings. These values leave out spin–orbit coupling, which narrows the ground state's gap by 0.03 eV. Unless it is said below, a deep level stays put while those edges move, so its depth changes by that edge's shift.", "With r²SCAN, VASP also relaxed the states that are stable or nearly so in a larger supercell, of 192 atoms whose images lie 13.7 Å apart, and corrected them likewise. That changed their energies by 0.00 eV at +1, −0.01 eV at 0 with the electron trapped and 0.00 eV at −1. The results include those changes, while the structures, the relaxation that follows a capture and any other state's energy are the first cell's. Counting from the valence-band top, the first cell alone gave (+1/−1) at 4.60 eV.", "The level (+1/−1) takes more than one electron at once, but there the charge 0 lies 0.00 eV higher with its electron self-trapped (and its self-interaction taken out), so near that a negative U isn't shown.", "At a charge of +1, it has 1 O at 1.01 Å. At a charge of −1, it has 2 Ta at 1.79 to 1.83 Å and 3 O at 1.88 to 2.14 Å.", "The following capture's numbers are only for information, and aren't settled, since one of its two states is never stable. At a charge of 0 the defect can capture a hole from the valence-band top, which frees 4.60 eV. The atoms then move, by 1.2 amu^½ Å in mass-weighted distance, and give 0.40 eV to phonons, so the emission peaks at 4.21 eV. Of that relaxation, 0.26 eV is the correction for the cell's size, mostly for the ions' polarisation beyond it. The motion and its forces are only those within the cell. By the forces that set off that motion, the phonons' mean energy is 83 meV, and so the Huang–Rhys factor is 4.8. That makes the band 0.43 eV wide at half its height in the cold, and 0.44 eV at 300 K. The two states' parabolas cross 11.2 eV up, which is the classical barrier to capture without light. Any error in HSE06's gap passes into these energies. This capture is at the level (+1/0), 4.60 eV above the valence-band top and 0.34 eV below the conduction-band bottom. That isn't among the levels above, since the state at a charge of 0 misses being stable by 0.00 eV where it comes nearest. In that state the electron traps itself. 31% of its orbital is on one Ta, with 35% in all on three more Ta, up to 5.6 Å away. The first Ta's 6 bonds to O, of 1.95 to 2.03 Å, change by between −0.02 and +0.04 Å.", "With the Fermi level at the valence-band top, the formation energy is 1.84 eV at a charge of 0. By these runs that charge is never stable.", "H₂ is taken as no richer than at 1000 K and 1 bar, and all else is at 0 K. Steam and hydrogen's other gaseous compounds are counted only as solids at 0 K, so in a crystal that hydrogen reduces easily the true formation energy is higher. With the Fermi level less than 2.77 eV above the valence-band top its energy is below zero, so it would form until it had pushed the Fermi level back."]}, "run_times": {"this_property": ["Our DFT code, r²SCAN single point (24 atoms, 36 k-points): 7 s on 4 vCPUs (AMD EPYC 9R45).", "Our DFT code, HSE06 single point with band energies (24 atoms, 24 k-points, bands at 6 k-points): 64 s on 16 vCPUs (AMD EPYC).", "Our DFT code, r²SCAN single point with band energies (24 atoms, 90 k-points, bands at 4 k-points): 7 s on 16 vCPUs (AMD EPYC).", "Our DFT code, r²SCAN DFPT Γ-point phonons, permittivity and Born charges with their ground state (24 atoms, 36 k-points, further k-points of its own for the field's response): 52 s on 16 vCPUs (AMD EPYC).", "pydefect, finite-size charge corrections, 33 runs: 2 to 7 s each on 4 vCPUs, summing to 97 s.", "Its runs, timed or not, include those on the perfect crystal, and any on an element, but not those behind its hull of competing phases."]}}